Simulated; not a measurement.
{"property": "hyperfine couplings of a paramagnetic defect, as ESR and ENDOR would see them", "host": "β-Si₃N₄", "formula": "Si3N4", "defect": "C on a site of N next to P on a site of Si", "symbol": "C_N–P_Si", "charge": 1, "spin_S": "1/2", "lies_on": "site 1 of N's 2 kinds (3 Si at a mean 1.73 Å in the crystal)", "method": "Every coupling is calculated by DFT, and not measured, in the plane-wave PAW program VASP 6.6.1 (a patched build), with the tensors as in Szász, Hornos, Marsman and Gali (Phys. Rev. B 88, 075202). Each is under its method's name: the screened hybrid HSE06; DD-PBE0, an unscreened hybrid with a share of 1/ε∞ = 0.248 of exact exchange (with ε∞ from r²SCAN in our DFT code); the meta-GGA r²SCAN; or the GGA PBEsol. With less exact exchange a trapped carrier tends to spread further. The cell has 168 sites, on r²SCAN's lattice from our DFT code, with the Γ point alone, a cutoff of 400 eV and the PAW files C, N, P_GW and Si_GW. The starting structure and the spin came from an earlier search over sites, shapes and spins, in r²SCAN and HSE06 in our DFT code. HSE06 relaxed it at that spin, aiming at forces under 0.05 eV/Å. Each method was then made self-consistent at that one structure and spin, from HSE06's orbitals. The contact term includes VASP's perturbative term for the core's polarisation at C and N, which VASP finds with a GGA's potential in every method. It leaves out the frozen core's polarisation at P and Si. The calculation is scalar-relativistic, with no spin–orbit coupling, and so has no g shift and no orbital term. It has no vibrations either. Nuclear spins, moments and abundances are from EasySpin's table, after Stone (IAEA INDC(NDS)-0658 and 0650).", "lab_check": "For nuclei other than transition-metal guests' own, the method passed its check against 73 measured couplings of 45 centres: HSE06's median error in a coupling's size was 7%, with 65 within 30%. DD-PBE0's was 7%, r²SCAN's 10% and PBEsol's 19%. HSE06's median error in 16 measured quadrupole couplings' sizes was 8%, and 58 of 71 centres had the point group of their source's model. Signs weren't checked, and many of the measured values were read from abstracts or from others' tables. Another 8 measured centres have no finished calculation.", "known_error": "In tests in HSE06 on a few centres, the largest coupling of the atom with the most spin changed by up to 7% in a cell twice as large (5 centres, in SiC, AlN, Si₃N₄ and HfO₂), by up to 3% with a higher cutoff and finer grids (9 centres), and by under 1% when relaxed further (10). In the first two of those tests, weaker couplings changed by up to 11% and 6%. All of those were at the Γ point. For five more centres in smaller cells of InGaZnO₄, In₂O₃ and ZnO, three of them at a mean-value point, the higher cutoff and finer grids changed none by over 4%. In narrower gaps the spin reaches further, and the errors are larger: for Se⁺ in Si, in PBEsol, 512 sites on a mesh changed the nearest Si's coupling by about 20%, and a weaker one by over a factor of two. Each PAW file was tested on a few small radicals or free ions, against all-electron X2C in PySCF in the same functional, with the coupling's operator by our own code. Each isotope below has VASP's error in a for the worst test with s-like spin, and for the worst with pure p or d spin, whose a comes from polarisation alone, where there was such a test. Those errors are percentages of the all-electron HSE06 value, and a positive one lies on the side away from zero. With p or d spin, much of r²SCAN's and PBEsol's difference from HSE06 in a is this error in the core's treatment, so b and the atoms' spins compare the functionals more fairly. The field gradients weren't tested in that way. Quadrupole couplings of B, Zn, Ga, Ge and In may be somewhat off. Searching 61 defects again, with three times the random moves, found a lower state at 7 of their 183 stable charges (4%).", "definitions": "Couplings are for H = S·A·I, with the state's whole spin S, and include the sign of the isotope's magnetic moment. The isotropic part a is the contact term. The axial part b is half of the dipolar principal value of largest size, so an axial tensor has a + 2b along its axis and a − b across it. At g = 2, 28.0 MHz splits a line by 1 mT. Vzz is the electric field gradient's principal value of largest size, and η is |Vxx − Vyy|/|Vzz|. In the methods other than HSE06, b and Vzz are from the principal values whose axes lie nearest to HSE06's. An atom's spin is the net spin, in electrons, of all the space that is nearer to it than to any other atom, so a vacancy's is shared among its neighbours. The parts by angular momentum are those within its PAW sphere, which misses much of a diffuse orbital and can take in some of a neighbour's. Places are in Å from the defect's middle. They and the axes are in the Cartesian frame of the primitive cell below. A small v is a vacancy.", "structure_in_HSE06": {"in_words": "One C lies on a 3-fold site of N, with 1 P at 1.74 Å and 2 Si at 1.84 to 1.85 Å. One P lies on a 4-fold site of Si, with 3 N at 1.66 Å and 1 C at 1.74 Å. Those two atoms are 1.74 Å apart.", "atoms_as_element_x_y_z_spin": ["C -0.80 -0.35 0.00 0.71", "P 0.80 0.35 0.00 0.03", "N 1.59 -0.10 -1.39 0.02", "N 1.59 -0.10 1.39 0.02", "N 0.62 2.00 0.00 0.00", "Si -2.30 0.71 0.00 0.01", "Si -1.04 -2.18 0.00 0.01"]}, "spin_on_all_atoms_by_element": {"HSE06": {"C": 0.71, "N": 0.24, "P": 0.03, "Si": 0.03}, "DD-PBE0": {"C": 0.71, "N": 0.24, "P": 0.03, "Si": 0.03}, "r²SCAN": {"C": 0.69, "N": 0.26, "P": 0.03, "Si": 0.02}, "PBEsol": {"C": 0.61, "N": 0.32, "P": 0.03, "Si": 0.04}}, "isotopes": {"¹³C": {"I": "1/2", "γ/2π_MHz/T": 10.708, "natural_abundance_percent": 1.07, "tests_on_radicals": {"with s-like spin": {"all_electron_a_in_HSE06_MHz": 288, "VASP's_error_percent": {"HSE06": 1, "r²SCAN": 9, "PBEsol": 5}}, "with pure p spin": {"all_electron_a_in_HSE06_MHz": 83.2, "VASP's_error_percent": {"HSE06": 5, "r²SCAN": 40, "PBEsol": 19}}, "VASP's_error_in_b_in_HSE06_percent": 3}}, "³¹P": {"I": "1/2", "γ/2π_MHz/T": 17.251, "natural_abundance_percent": 100.0, "tests_on_radicals": {"with s-like spin": {"all_electron_a_in_HSE06_MHz": 1159, "VASP's_error_percent": {"HSE06": 2, "r²SCAN": -4, "PBEsol": 3}}, "with pure p spin": {"all_electron_a_in_HSE06_MHz": 131, "VASP's_error_percent": {"HSE06": 14, "r²SCAN": -21, "PBEsol": 31}}, "VASP's_error_in_b_in_HSE06_percent": -1}}, "²⁹Si": {"I": "1/2", "γ/2π_MHz/T": -8.465, "natural_abundance_percent": 4.6832, "tests_on_radicals": {"with s-like spin": {"all_electron_a_in_HSE06_MHz": -416, "VASP's_error_percent": {"HSE06": 1, "r²SCAN": -5, "PBEsol": 2}}, "with pure p spin": {"all_electron_a_in_HSE06_MHz": -145, "VASP's_error_percent": {"HSE06": 3, "r²SCAN": -15, "PBEsol": 8}}, "VASP's_error_in_b_in_HSE06_percent": -1}}, "¹⁴N": {"I": "1", "γ/2π_MHz/T": 3.078, "Q_barn": 0.02044, "natural_abundance_percent": 99.632, "tests_on_radicals": {"with s-like spin": {"all_electron_a_in_HSE06_MHz": 127, "VASP's_error_percent": {"HSE06": 2, "r²SCAN": 13, "PBEsol": 5}}, "with pure p spin": {"all_electron_a_in_HSE06_MHz": 26.2, "VASP's_error_percent": {"HSE06": 6, "r²SCAN": 67, "PBEsol": 22}}, "VASP's_error_in_b_in_HSE06_percent": 3}}}, "about_the_shells": "No symmetry was imposed on the runs. The approximate point group has those of the crystal's operations that keep the nearby atoms within 0.07 Å (0.2 Å in a flexible network, if its bonds match), and the main spins and their couplings within 15%, in HSE06 or on a mesh if one was run. Spins and tensors are averaged over it, since the supercell and its k-point often have less symmetry than the defect. Where they split like nuclei by more than that, the group found is too low. A shell is the nuclei of one element that lie about as far from the defect's middle and whose principal values match within about 5% of the largest, by symmetry or by chance. Its values are their mean, and its place, neighbours and axis are those of one of them. Only the defect's own atoms, those with the most spin and the most strongly coupled are given, and none that lies nearly as close to the defect's image in the next cell. The values are for one frozen structure, whose spin can be gathered on fewer atoms than ESR finds. A real centre that hops or tunnels between like distortions shows their average, and one on another of the host's sites may differ.", "approximate_point_group": "Cs", "shells": [{"nucleus": "¹³C", "count": 1, "role": "the defect's own and the one with the most spin in HSE06", "place_Å": "-0.80 -0.35 0.00", "neighbours": "1 P at 1.74 Å and 2 Si at 1.84 to 1.85 Å", "spin_on_each_atom": {"HSE06": 0.707, "DD-PBE0": 0.708, "r²SCAN": 0.693, "PBEsol": 0.61}, "spin_in_its_sphere_in_HSE06": {"s": 0.022, "p": 0.365}, "isotropic_a_MHz": {"HSE06": 67.1, "DD-PBE0": 66.4, "r²SCAN": 115, "PBEsol": 48.3}, "core's_part_of_a_in_HSE06_MHz": -75.4, "axial_b_MHz": {"HSE06": 65.5, "DD-PBE0": 65.6, "r²SCAN": 66.2, "PBEsol": 56.7}, "principal_values_in_HSE06_MHz": [198, 1.75, 1.61], "axis_of_b_in_HSE06": "0.00 0.00 1.00"}, {"nucleus": "³¹P", "count": 1, "role": "the defect's own", "place_Å": "0.80 0.35 0.00", "from_the_nearest_atom_with_the_most_spin_Å": 1.74, "neighbours": "3 N at 1.66 Å and 1 C at 1.74 Å", "spin_on_each_atom": {"HSE06": 0.029, "DD-PBE0": 0.029, "r²SCAN": 0.026, "PBEsol": 0.032}, "spin_in_its_sphere_in_HSE06": {"s": -0.004, "p": -0.006, "d": 0.023}, "isotropic_a_MHz": {"HSE06": -91.2, "DD-PBE0": -91.3, "r²SCAN": -82.3, "PBEsol": -68.6}, "axial_b_MHz": {"HSE06": 4.79, "DD-PBE0": 4.78, "r²SCAN": 4.94, "PBEsol": 5.35}, "principal_values_in_HSE06_MHz": [-99.3, -92.7, -81.6], "axis_of_b_in_HSE06": "0.00 0.00 1.00"}, {"nucleus": "²⁹Si", "count": 2, "place_Å": "-2.30 0.71 0.00", "from_the_nearest_atom_with_the_most_spin_Å": 1.84, "neighbours": "3 N at 1.72 to 1.73 Å and 1 C at 1.84 Å", "spin_on_each_atom": {"HSE06": 0.009, "DD-PBE0": 0.009, "r²SCAN": 0.006, "PBEsol": 0.011}, "spin_in_its_sphere_in_HSE06": {"s": -0.004, "p": -0.006, "d": 0.007}, "isotropic_a_MHz": {"HSE06": 33.5, "DD-PBE0": 33.4, "r²SCAN": 33.5, "PBEsol": 25.6}, "axial_b_MHz": {"HSE06": 0.93, "DD-PBE0": 0.93, "r²SCAN": 1.0, "PBEsol": 0.67}, "principal_values_in_HSE06_MHz": [35.3, 33.4, 31.6]}, {"nucleus": "¹⁴N", "count": 2, "place_Å": "-0.86 -0.38 -2.82", "from_the_nearest_atom_with_the_most_spin_Å": 2.82, "neighbours": "3 Si at 1.73 to 1.75 Å", "spin_on_each_atom": {"HSE06": 0.071, "DD-PBE0": 0.07, "r²SCAN": 0.075, "PBEsol": 0.089}, "spin_in_its_sphere_in_HSE06": {"s": 0.003, "p": 0.05}, "isotropic_a_MHz": {"HSE06": 7.45, "DD-PBE0": 7.42, "r²SCAN": 9.09, "PBEsol": 5.87}, "core's_part_of_a_in_HSE06_MHz": -3.82, "axial_b_MHz": {"HSE06": 4.01, "DD-PBE0": 3.99, "r²SCAN": 4.32, "PBEsol": 4.72}, "principal_values_in_HSE06_MHz": [15.5, 3.44, 3.43], "axis_of_b_in_HSE06": "0.01 0.01 1.00", "quadrupole_coupling_eQVzz/h_MHz": {"HSE06": -1.82, "DD-PBE0": -1.83, "r²SCAN": -1.77, "PBEsol": -1.53}, "η_in_HSE06": 0.03}, {"nucleus": "¹⁴N", "count": 2, "place_Å": "1.59 -0.10 1.39", "from_the_nearest_atom_with_the_most_spin_Å": 2.77, "neighbours": "1 P at 1.66 Å and 2 Si at 1.78 Å", "spin_on_each_atom": {"HSE06": 0.019, "DD-PBE0": 0.019, "r²SCAN": 0.02, "PBEsol": 0.021}, "spin_in_its_sphere_in_HSE06": {"s": 0.001, "p": 0.013}, "isotropic_a_MHz": {"HSE06": 3.56, "DD-PBE0": 3.58, "r²SCAN": 3.81, "PBEsol": 3.04}, "core's_part_of_a_in_HSE06_MHz": -0.99, "axial_b_MHz": {"HSE06": 1.28, "DD-PBE0": 1.28, "r²SCAN": 1.34, "PBEsol": 1.3}, "principal_values_in_HSE06_MHz": [6.12, 2.33, 2.24], "axis_of_b_in_HSE06": "0.80 0.23 0.55", "quadrupole_coupling_eQVzz/h_MHz": {"HSE06": -3.17, "DD-PBE0": -3.18, "r²SCAN": -3.1, "PBEsol": -2.95}, "η_in_HSE06": 0.64}, {"nucleus": "¹⁴N", "count": 2, "place_Å": "-2.29 1.64 1.46", "from_the_nearest_atom_with_the_most_spin_Å": 2.88, "neighbours": "3 Si at 1.73 Å", "spin_on_each_atom": {"HSE06": 0.011, "DD-PBE0": 0.011, "r²SCAN": 0.012, "PBEsol": 0.013}, "spin_in_its_sphere_in_HSE06": {"s": 0.001, "p": 0.008}, "isotropic_a_MHz": {"HSE06": 1.27, "DD-PBE0": 1.28, "r²SCAN": 1.41, "PBEsol": 0.81}, "core's_part_of_a_in_HSE06_MHz": -0.61, "axial_b_MHz": {"HSE06": 0.8, "DD-PBE0": 0.8, "r²SCAN": 0.86, "PBEsol": 0.85}, "principal_values_in_HSE06_MHz": [2.87, 0.48, 0.45], "axis_of_b_in_HSE06": "0.64 -0.50 -0.58", "quadrupole_coupling_eQVzz/h_MHz": {"HSE06": -2.26, "DD-PBE0": -2.27, "r²SCAN": -2.18, "PBEsol": -2.1}, "η_in_HSE06": 0.13}, {"nucleus": "²⁹Si", "count": 2, "place_Å": "-1.06 -2.11 -2.89", "from_the_nearest_atom_with_the_most_spin_Å": 3.4, "neighbours": "4 N at 1.73 to 1.75 Å", "spin_on_each_atom": {"HSE06": 0.0, "DD-PBE0": 0.0, "r²SCAN": 0.0, "PBEsol": 0.001}, "isotropic_a_MHz": {"HSE06": 2.34, "DD-PBE0": 2.31, "r²SCAN": 2.58, "PBEsol": 2.67}, "axial_b_MHz": {"HSE06": -0.48, "DD-PBE0": -0.48, "r²SCAN": -0.5, "PBEsol": -0.46}, "principal_values_in_HSE06_MHz": [2.87, 2.76, 1.38], "axis_of_b_in_HSE06": "-0.04 0.52 0.85"}, {"nucleus": "²⁹Si", "count": 2, "place_Å": "3.20 -0.87 1.44", "from_the_nearest_atom_with_the_most_spin_Å": 4.28, "neighbours": "4 N at 1.72 to 1.78 Å", "spin_on_each_atom": {"HSE06": 0.002, "DD-PBE0": 0.002, "r²SCAN": 0.001, "PBEsol": 0.001}, "spin_in_its_sphere_in_HSE06": {"p": 0.001}, "isotropic_a_MHz": {"HSE06": -1.87, "DD-PBE0": -1.9, "r²SCAN": -2.02, "PBEsol": -2.14}, "axial_b_MHz": {"HSE06": -0.48, "DD-PBE0": -0.48, "r²SCAN": -0.48, "PBEsol": -0.44}, "principal_values_in_HSE06_MHz": [-2.83, -1.44, -1.35], "axis_of_b_in_HSE06": "0.89 -0.45 0.00"}], "agreement_between_methods": {"about": "Each is against HSE06. The overlap is 1 − Σ|s − s′|/Σ(|s| + |s′|) over all atoms, and is 1 where their spins are the same. The counts and the mean are over the shells above that have a principal value of 5 MHz or more in HSE06, and the mean is of the changes' sizes, in the principal value whose axis lies nearest to that of HSE06's largest. DD-PBE0 has nearly HSE06's share of exact exchange in this host, so their agreement is little test.", "DD-PBE0": {"overlap_of_the_atoms'_spins": 1.0, "shells_with_the_same_sign_of_a": "5 of 5", "same_strongest_shell": true, "mean_change_in_the_largest_principal_value_percent": 0}, "r²SCAN": {"overlap_of_the_atoms'_spins": 0.98, "shells_with_the_same_sign_of_a": "5 of 5", "same_strongest_shell": true, "mean_change_in_the_largest_principal_value_percent": 11}, "PBEsol": {"overlap_of_the_atoms'_spins": 0.9, "shells_with_the_same_sign_of_a": "5 of 5", "same_strongest_shell": true, "mean_change_in_the_largest_principal_value_percent": 15}}, "host_crystal": {"space_group": "P6_3/m", "primitive_cell_Å": ["0.0000 0.0000 -2.9061", "3.8027 -6.5865 0.0000", "-7.6055 0.0000 0.0000"], "supercell_matrix": [[0, 2, 1], [0, 1, -1], [-4, -1, 0]], "nearest_image_Å": 13.2}, "run_times": ["a rough start in PBEsol or PBEsol+U, an HSE06 relaxation, and the couplings in HSE06 and then in the three other methods, in VASP (168 atoms): 3,278 s on 16 vCPUs (AMD EPYC)."]}